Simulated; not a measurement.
{"formula": "Ti6ON2", "space_group": "P-31m", "property": "surface energy and work function", "of": {"face": "(1 0 -1 0)", "termination": "half a plane of Ti2O, with Ti2N at 1.51 Å beneath it as cut"}, "method": {"name": "r²SCAN on a slab", "program": "dft", "known_error": "In our r²SCAN tests, work functions were 0.2 eV too low on average and up to 0.7 (37 faces of 16 crystals), and five elements' mean surface energies within 21% of measurement; compounds' are untested."}, "notes": ["The surface stress is rough: in our test on one face of a metal, it went from 0.8 to 1.9 N/m with the mesh and the thickness.", "The cut leaves half of one plane on each side, and a face that ends in a whole plane can have very different values.", "The cut breaks 52.8 Ti–Ti (2.93 to 3.02 Å), 8.1 Ti–N (2.09 Å) and 8.1 Ti–O (2.12 Å) bonds per nm², for the two new faces together.", "The slab is bare and stoichiometric. A learned potential (PET-OMat) chose its cut and starting positions, from which r²SCAN relaxed it. A reconstruction may have been missed, and no other thickness was tried."], "structure": {"cell": {"a": 5.171, "c": 4.762}, "sites": [["Ti", "6k", 0.3373, 0, 0.2528], ["O", "1a", 0, 0, 0], ["N", "2c", "1/3", "2/3", 0]], "relaxed_in": "r²SCAN", "starting_structure": "a calculated one from the Alexandria database", "slab": {"atoms": 54, "thickness_A": 13.4, "surface_cell": {"a": 7.03, "b": 7.03, "gamma": 85.3}}}, "values": {"surface_energy_J_per_m2": 2.45, "work_function_eV": 3.21, "tensile_surface_stress_averaged_over_directions_N_per_m": 0.9, "outer_atoms_move_out_from_slab_middle_A": {"Ti": -0.15, "O": -0.06}}, "ground_state": {"method": "r²SCAN", "program": "dft", "energy_above_hull_meV_per_atom": 15, "magnetic_order": "none"}, "notes_on_the_results": {"notes": ["Another cut of this face gives 2.44 J/m², as the mean of its two sides."]}, "run_times": {"this_property": ["The learned potential PET-OMat, first guess at the structure, which DFT may not use (9 atoms): 12 s on 4 vCPUs (AMD EPYC).", "The learned potential PET-OMat, screening and relaxations of candidate slabs, 3 runs (at most 112 atoms): from 32 s (1 face) to 2.2 min (13 faces) on 16 vCPUs, summing to 3.7 min.", "r²SCAN relaxation in a fixed cell (45 atoms, 36 k-points, cell with vacuum, 5 steps): 31 s on 16 vCPUs (AMD EPYC).", "r²SCAN single point (45 atoms, 64 k-points, cell with vacuum): 29 s on 16 vCPUs (AMD EPYC).", "r²SCAN single point, 2 runs (9 atoms): 22 s (1,694 k-points) and 65 s (1,856 k-points) on 4 vCPUs (Intel Xeon 6975P-C).", "r²SCAN single point (18 atoms, 960 k-points): 5 s on one H100 GPU.", "r²SCAN relaxation in a fixed cell, 3 runs (cell with vacuum): from 12 s (27 atoms, 49 k-points, 4 steps) to 92 s (54 atoms, 36 k-points, 6 steps) on 16 vCPUs (AMD EPYC), summing to 2.6 min.", "r²SCAN single point, 4 runs: from 11 s (27 atoms, 121 k-points, cell with vacuum) to 82 s (54 atoms, 64 k-points, cell with vacuum) on 16 vCPUs (AMD EPYC), summing to 3.1 min.", "Together these used 2.9 vCPU-hours and 5 s of an H100.", "These runs were for 4 cuts of its faces together."]}}